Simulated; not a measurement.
{"formula": "ScPtAs", "space_group": "F-43m", "property": "optical response and colour of a metal", "method": {"name": "r²SCAN", "program": "dft", "known_error": "In our tests on 21 metals, its reflectance near 633 nm missed the measured one by 4 percentage points in the median, but by 19 to 28 in copper, TiN and AuAl₂, and in an earlier test by 38 in VN."}, "notes": ["The spectrum is that of independent particles, without local fields or spin–orbit coupling. The free electrons' damping isn't calculated, but taken as 0.1 eV. The transitions between bands are smeared by 0.1 eV, and their lifetimes, which would smooth peaks and dips, are left out.", "A reflectance is a flat surface's at normal incidence, and the colour is that of its mirror reflection in daylight. They and ε are means over polarisations. The film is free-standing and has that mean ε, and the sunlight is AM1.5G. The sphere is far smaller than the wavelength, and a value for a range is a mean over photon energy."], "caution": "Some of these results are doubtful; see the notes after them.", "structure": {"cell": {"a": 6.131}, "sites": [["Sc", "4a", 0, 0, 0], ["Pt", "4c", 0.25, 0.25, 0.25], ["As", "4b", 0.5, 0.5, 0.5]], "relaxed_in": "r²SCAN", "starting_structure": "a calculated one from the Alexandria database"}, "values": {"unscreened_plasma_energy_of_free_electrons_eV": null, "lowest_plasmon_eV": null, "interband_onset_eV": null, "reflectance_percent": {"450 nm": 46, "550 nm": 45, "633 nm": 44, "650 nm": 44}, "permittivity_at_633_nm": {"ε1": 19, "ε2": 12}, "interband_ε2": {"0.5 eV": 7.1, "0.75 eV": 7.2, "1 eV": 7.1, "1.25 eV": 7.1, "1.5 eV": 7.3, "2 eV": 12, "3 eV": 19, "5 eV": 9.1}, "colour_CIELAB": {"L*": 73, "a*": -1, "b*": -1, "C*": 1}, "sunlight_absorbed_by_an_opaque_piece_percent": 57, "daylight_through_a_10_nm_film_percent": 25, "absorption_of_a_small_sphere_in_water_um2_per_um3": {"400 to 700 nm": 7.4, "700 to 1350 nm": 2.1}, "mean_interband_ε2_from_800_to_2500_nm": 7.2}, "ground_state": {"method": "r²SCAN", "program": "dft", "energy_above_hull_meV_per_atom": 16, "magnetic_order": "none"}, "notes_on_the_results": {"notes": ["In this method it is a semimetal, whose few free carriers depend on how the Fermi level is smeared. Their plasma energy comes out about 0.2 eV, which is too rough to count as a value, and the plasmon gets none either.", "Up to 8 eV, the mean ε₂ of the transitions between bands has local peaks of 19 at 3.0 eV, 13 at 5.4 eV and 13 at 6.2 eV. It is already over 1 at 0.3 eV, the lowest energy that is looked at, so no onset is given.", "Between 0.5 and 5 eV, a small sphere of it in water absorbs with its most prominent peak at 4.36 eV, where its cross-section for each volume is 39 μm² per μm³ and ε is 1.3 + 9.6i. The sphere's plasmon needs ε₁ near −3.5 and a small ε₂.", "The remaining notes are on the crystal's structure and ground state.", "Learned potentials relaxed some other structures of this formula and put them higher, and DFT didn't calculate them, so one may still be lower.", "The ground state's bands, in r²SCAN, touch or overlap only slightly, and that functional can close a real gap."]}, "run_times": {"this_property": ["r²SCAN single point with independent-particle optics (3 atoms, 1,024 k-points, 51 bands, k·p interpolation between the k-points): 18 s on 4 vCPUs (AMD EPYC)."]}}